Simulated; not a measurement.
{"formula": "MnCu3Au3", "space_group": "P6_3/m", "property": "orbital make-up of the electronic states", "method": {"name": "r²SCAN, with Löwdin's projections of the states", "program": "our DFT code", "known_error": "In our tests on 61 crystals, our DFT code and VASP agreed within 0.05 eV on a centre and 1 point on a share nine times in ten, but another choice of orbitals often changes a share by 10 to 60% of itself, and typically moves a centre by 0.1 eV, or by 0.3 for an early metal's d and 0.7 for a metal's p."}, "notes": ["Our DFT code projects the states on free atoms' orbitals, made orthogonal by Löwdin's method, and our own script averages over energy, so counts and shares are approximate.", "A shell's centre is the mean energy of the middle 80% of its filled states, over all its element's atoms, and its marks are the means around their 10% and 90% points. Its count includes its share of the bonds, so a formally empty shell has one too.", "Energies are from the Fermi level, and states are counted down to −12 eV. A shell may have gaps between its marks, so its centre is a mean and needn't be a level. Weight in a distant band can pull a mark far out, and the centre too.", "Densities of states are of both spins, and are converged to about 5%, except beside narrow peaks and in dips. Those at the Fermi level are averaged over about 0.1 eV, so beside a steep edge they take in its tail.", "These states are calculated without spin–orbit coupling, which would split Au 5d.", "The remaining notes are on the crystal's structure and ground state.", "r²SCAN can give a metal moments that are too large, or that the real one lacks, and can choose the wrong order."], "caution": "Some of these results are doubtful; see the notes after them.", "structure": {"cell": {"a": 7.258, "c": 4.554}, "sites": [["Mn", "2c", "1/3", "2/3", 0.25], ["Cu", "6h", 0.4823, 0.107, 0.25], ["Au", "6h", 0.0418, 0.7849, 0.25]], "relaxed_in": "r²SCAN", "starting_structure": "a calculated one from the Alexandria database"}, "values": {"filled_shells": {"Mn 3d": {"electrons_per_atom": 5.5, "centre_eV": -3.44, "lower_mark_eV": -5.3, "upper_mark_eV": -1.7}, "Cu 3d": {"electrons_per_atom": 9.8, "centre_eV": -2.74, "lower_mark_eV": -4.4, "upper_mark_eV": -1.9}, "Au 5d": {"electrons_per_atom": 9.7, "centre_eV": -4.84, "lower_mark_eV": -6.5, "upper_mark_eV": -2.4}}, "states_at_the_fermi_level_per_eV_per_atom": 0.31, "mean_states_per_eV_per_atom_in_ranges_from_the_fermi_level": {"−1.5 to 0 eV": 0.34, "−0.3 to 0 eV": 0.33, "0 to 0.3 eV": 0.32, "0 to 1.5 eV": 0.37}, "shares_at_the_fermi_level_percent": {"Mn 3d": 14, "Cu 3d": 12, "Au 5d": 11, "the rest": 63}, "states_at_the_fermi_level_per_eV_per_atom_of_its_element": {"Mn 3d": 0.31, "Cu 3d": 0.084, "Au 5d": 0.078}}, "ground_state": {"method": "r²SCAN", "program": "our DFT code", "energy_above_hull_meV_per_atom": 97, "magnetic_order": "antiferromagnetic"}, "notes_on_the_results": {"notes": ["Within 1.5 eV of the Fermi level the density of states, per eV and atom and averaged over about 0.1 eV, is highest (0.67) at +1.45 eV. Within 1.5 eV of the Fermi level it is lowest (0.28) at +0.40 eV.", "The rest of the states lies in shells that aren't named, such as most elements' outer s, or in no orbital, as between the atoms. At the Fermi level it is so large that the named shells are a poor description. Most metals' empty p shells aren't projected on, so their neighbours' counts and shares take in part of that weight."]}, "run_times": {"this_property": ["Our DFT code, r²SCAN single point with density of states (14 atoms, 288 k-points, 1,815-point k-mesh for the density of states, spin-polarised): 3.7 min on 16 vCPUs (Intel Xeon)."]}}